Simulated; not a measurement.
{"formula": "CoGe2", "space_group": "Fm-3m", "property": "optical response and colour of a metal", "method": {"name": "r²SCAN", "program": "dft", "known_error": "In our tests on 21 metals, its reflectance near 633 nm missed the measured one by 4 percentage points in the median, but by 19 to 28 in copper, TiN and AuAl₂, and in an earlier test by 38 in VN."}, "notes": ["The spectrum is that of independent particles, without local fields or spin–orbit coupling. The free electrons' damping isn't calculated, but taken as 0.1 eV. The transitions between bands are smeared by 0.1 eV, and their lifetimes, which would smooth peaks and dips, are left out.", "A reflectance is a flat surface's at normal incidence, and the colour is that of its mirror reflection in daylight. They and ε are means over polarisations. The film is free-standing and has that mean ε, and the sunlight is AM1.5G. The sphere is far smaller than the wavelength, and a value for a range is a mean over photon energy. The dip is the lowest clear local minimum from 390 to 750 nm, and its place is only rough.", "The lowest plasmon is taken as the first energy at which ε₁ rises through zero with an ε₂ under 2, or under 5 if that zero is sharp. The strongest peak of energy loss can lie far higher. Over 8 eV ε₁ often grazes zero, so the plasmon can be many eV wide, and another zero could have counted. Its energy hasn't been tested against measurement.", "The remaining notes are on the crystal's structure and ground state.", "r²SCAN puts the magnetic metals Cr, Fe and Co too low in energy beside many of their compounds, so one that has been made can seem unstable, most of all where that element is among its competing phases."], "structure": {"cell": {"a": 5.601}, "sites": [["Co", "4a", 0, 0, 0], ["Ge", "8c", 0.25, 0.25, 0.25]], "relaxed_in": "r²SCAN", "starting_structure": "a calculated one from the Alexandria database"}, "values": {"unscreened_plasma_energy_of_free_electrons_eV": 5.7, "lowest_plasmon_eV": 18.79, "interband_onset_eV": null, "reflectance_percent": {"450 nm": 48, "550 nm": 49, "633 nm": 45, "650 nm": 46}, "permittivity_at_633_nm": {"ε1": 3.6, "ε2": 15}, "dip_in_reflectance": {"wavelength_nm": 410, "reflectance_percent": 34}, "interband_ε2": {"0.5 eV": 43, "0.75 eV": 26, "1 eV": 21, "1.25 eV": 15, "1.5 eV": 14, "2 eV": 14, "3 eV": 8.3, "5 eV": 24}, "colour_CIELAB": {"L*": 76, "a*": -9, "b*": 1, "C*": 9}, "sunlight_absorbed_by_an_opaque_piece_percent": 43, "daylight_through_a_10_nm_film_percent": 24, "absorption_of_a_small_sphere_in_water_um2_per_um3": {"400 to 700 nm": 16, "700 to 1350 nm": 7.6}, "mean_interband_ε2_from_800_to_2500_nm": 22}, "ground_state": {"method": "r²SCAN", "program": "dft", "energy_above_hull_meV_per_atom": 62, "magnetic_order": "none"}, "notes_on_the_results": {"notes": ["The mean ε₁ first rises through zero at 1.62 eV, but with an ε₂ of 15 that is too damped to count as a plasmon. The lowest zero that is sharp, or has little loss, is the plasmon at 18.79 eV.", "Up to 8 eV, the mean ε₂ of the transitions between bands has local peaks of 24 at 2.4 eV, 30 at 4.7 eV and 6.5 at 7.6 eV. It is already over 1 at 0.3 eV, the lowest energy that is looked at, so no onset is given. A clear window, in which it stays under 1 just above the plasmon, is looked for only where the plasmon lies under 5 eV.", "Between 0.5 and 5 eV, a small sphere of it in water absorbs with its most prominent peak at 2.81 eV, where its cross-section for each volume is 30 μm² per μm³ and ε is −0.86 + 9.2i. The sphere's plasmon needs ε₁ near −3.5 and a small ε₂."]}, "run_times": {"this_property": ["r²SCAN single point with independent-particle optics (3 atoms, 11×11×11 k-mesh, 43 bands, k·p interpolation between the k-points): 23 s on 4 vCPUs (AMD EPYC)."]}}